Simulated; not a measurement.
{"formula": "CmHPo", "space_group": "P-6m2", "property": "magnetic ground state among collinear orders", "method": {"name": "r²SCAN", "program": "dft", "known_error": "On compounds of Ce, Yb and the actinides in our tests, it told rightly whether a magnet has a net moment or is an antiferromagnet in 29 of 41, and gave moments to 30 of 43 that have no magnetic order."}, "notes": ["The moments are spins alone, and a site's is that within a sphere whose radius is about 0.4 of its atom's shortest bond.", "The values with spin–orbit coupling rest on a further run, with no atom moved and the spins started along c. All the others leave it out.", "Nearly all the compounds of Cm and Po from which the hull is built are copies of like elements' compounds, so a missing competing phase is likelier than usual.", "Without spin–orbit coupling, the gap in r²SCAN of a compound of Pb, Bi or Po can be far wider than the real one, as it is in PbTe and Bi₂Te₃.", "With spin–orbit coupling a gap in r²SCAN is usually too narrow, so it needn't be nearer the real one than the gap without."], "caution": "Some of these results are doubtful; see the notes after them.", "values": {"magnetic_order": "antiferromagnetic", "kind_of_order_is_decided_in_this_method": true, "net_moment_μB_per_formula_unit": 0.0, "site_moments_μB": {"Cm": [6.44, -6.44]}, "with_spin_orbit": {"sizes_of_spin_moments_μB": {"Cm": 6.27}}, "without_it_on_the_same_k_points": {"sizes_of_spin_moments_μB": {"Cm": 6.44}}, "list_of_orders": [{"order": "the ground state's order (spins opposed in 2/3 of the Cm–Cm pairs at 4.14 Å, all at 4.44 Å and 1/3 at 7.17 Å)", "energy_meV_per_magnetic_atom": -8.4}, {"order": "spins opposed in none of the Cm–Cm pairs at 4.14 Å, all at 4.44 Å and none at 7.17 Å", "energy_meV_per_magnetic_atom": -7.9}, {"order": "spins opposed in 2/3 of the Cm–Cm pairs at 4.14 Å, all at 4.44 Å and 2/3 at 7.17 Å", "energy_meV_per_magnetic_atom": -7.8}, {"order": "spins opposed in 2/3 of the Cm–Cm pairs at 4.14 Å, none at 4.44 Å and 2/3 at 7.17 Å", "energy_meV_per_magnetic_atom": -7.5}, {"order": "parallel spins", "energy_meV_per_magnetic_atom": 0}]}, "structure": {"cell": {"a": 4.138, "c": 4.444}, "sites": [["Cm", "1a", 0, 0, 0], ["H", "1c", "1/3", "2/3", 0], ["Po", "1f", "2/3", "1/3", 0.5]], "relaxed_in": "r²SCAN", "starting_structure": "a guess, made by putting other elements into another crystal's structure, with its cell estimated from like compounds, by learned potentials and a fit to DFT's volumes"}, "ground_state": {"method": "r²SCAN", "program": "dft", "energy_above_hull_meV_per_atom": 0}, "notes_on_the_results": {"notes": ["By their coarse meshes of k-points, the list's energies can be several meV off.", "Spins are opposed in 2/3 of the Cm–Cm pairs at 4.14 Å and in all at 4.44 Å.", "This is the lowest state found from six collinear starts. The list's distances and energies, per Cm, are from rougher runs with fewer k-points, on the structure relaxed from parallel spins. With the full k-points, and relaxed only where that promised a gain, this state lies 8.1 meV per Cm below parallel spins. Relaxing this order promised next to no gain, so its structure is the one to which the parallel start relaxed. The list leaves out further states, from −7.2 up."]}}